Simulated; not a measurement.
{"formula": "Sc2AlGe2", "space_group": "C2/m", "property": "optical response and colour of a metal", "method": {"name": "r²SCAN", "program": "dft", "known_error": "In our tests on 21 metals, its reflectance near 633 nm missed the measured one by 4 percentage points in the median, but by 19 to 28 in copper, TiN and AuAl₂, and in an earlier test by 38 in VN."}, "notes": ["The spectrum is that of independent particles, without local fields or spin–orbit coupling. The free electrons' damping isn't calculated, but taken as 0.1 eV. The transitions between bands are smeared by 0.1 eV, and their lifetimes, which would smooth peaks and dips, are left out.", "A reflectance is a flat surface's at normal incidence, and the colour is that of its mirror reflection in daylight. They and ε are means over polarisations. The film is free-standing and has that mean ε, and the sunlight is AM1.5G. The sphere is far smaller than the wavelength, and a value for a range is a mean over photon energy.", "The lowest plasmon is taken as the first energy at which ε₁ rises through zero with an ε₂ under 2, or under 5 if that zero is sharp. The strongest peak of energy loss can lie far higher. Over 8 eV ε₁ often grazes zero, so the plasmon can be many eV wide, and another zero could have counted. Its energy hasn't been tested against measurement."], "caution": "The crystal's structure or ground state is in some doubt; see the notes after the results.", "structure": {"cell": {"a": 10.433, "b": 4.046, "c": 9.654, "beta": 115.33}, "sites": [["Sc", "4i", 0.0107, 0, 0.1774], ["Sc", "4i", 0.1836, 0, 0.6038], ["Al", "4i", 0.2934, 0, 0.1682], ["Ge", "4i", 0.3596, 0, 0.9334], ["Ge", "4i", 0.4583, 0, 0.6064]], "relaxed_in": "r²SCAN", "starting_structure": "a calculated one from the Alexandria database"}, "values": {"unscreened_plasma_energy_of_free_electrons_eV": 2.92, "least_unscreened_plasma_energy_over_polarisations_eV": 2.52, "polarisation_of_plasmon_and_onset": "in the direction in which the crystal conducts best", "lowest_plasmon_eV": 16.11, "interband_onset_eV": null, "reflectance_percent": {"450 nm": 51, "550 nm": 52, "633 nm": 53, "650 nm": 54}, "permittivity_at_633_nm": {"ε1": 2.6, "ε2": 21}, "interband_ε2": {"0.5 eV": 56, "0.75 eV": 40, "1 eV": 28, "1.25 eV": 28, "1.5 eV": 27, "2 eV": 20, "3 eV": 15, "5 eV": 12}, "colour_CIELAB": {"L*": 77, "a*": 0, "b*": 1, "C*": 1}, "sunlight_absorbed_by_an_opaque_piece_percent": 46, "daylight_through_a_10_nm_film_percent": 22, "width_of_hyperbolic_range_eV": 0.0, "absorption_of_a_small_sphere_in_water_um2_per_um3": {"400 to 700 nm": 12, "700 to 1350 nm": 4.7}, "mean_interband_ε2_from_800_to_2500_nm": 34}, "ground_state": {"method": "r²SCAN", "program": "dft", "energy_above_hull_meV_per_atom": 58, "magnetic_order": "none"}, "notes_on_the_results": {"notes": ["The free electrons' plasma energy is 2.92 eV (3.5 at 15° from c, 2.7 at 10° from a and 2.5 along b). The plasmon is given for light polarised in the direction in which the crystal conducts best. That polarisation's ε₁ first rises through zero at 1.06 eV, but with an ε₂ of 26 that is too damped to count as a plasmon. The lowest zero that is sharp, or has little loss, is the plasmon at 16.11 eV.", "Up to 8 eV, the mean ε₂ of the transitions between bands has a local peak of 56 at 0.5 eV. For light polarised in the direction in which the crystal conducts best, the ε₂ of the transitions between bands is already over 1 at 0.3 eV, the lowest energy that is looked at, so no onset is given. A clear window, in which it stays under 1 just above the plasmon, is looked for only where the plasmon lies under 5 eV.", "At 633 nm, by axis, ε is −5.3 + 25i at 51° from a, 5.9 + 19i along b and 7.1 + 20i at 25° from c. Depending on the polarisation, the reflectance runs from 48 to 61%, a contrast of 12 points by the unrounded values.", "The absorption of a small sphere of it in water has no strong, clear peak between 0.5 and 5 eV, but rises to 45 μm² per μm³ by 5 eV. The sphere's plasmon needs ε₁ near −3.5 and a small ε₂.", "From 1.62 eV to 3.70 eV, ε₁ is negative for one polarisation and positive for another, and that is the widest of several such stretches. But to count as hyperbolic it has to be larger in size than ε₂ in both, and no such range is 0.05 eV wide. Within that stretch it comes nearest at 2.89 eV, where ε is −4.6 + 15i perpendicular to the bc plane and 4.6 + 15i along c.", "The remaining notes are on the crystal's structure and ground state.", "Another structure of this formula, one built by analogy with a form of Sc₂AlSi₂, in space group P4/mbm, lies 46 meV per atom below the crystal."]}, "run_times": {"this_property": ["r²SCAN single point with independent-particle optics (10 atoms, 384 k-points, 192-point k-mesh for the optics, 128 bands, k·p interpolation between the k-points): 49 s on 16 vCPUs (Intel Xeon)."]}}